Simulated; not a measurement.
{"formula": "Sr2PdO4", "space_group": "Pbam", "property": "band gap under pressure", "method": {"name": "r²SCAN, from cells of slightly less and more volume with the shape and atoms relaxed, at 0 K", "program": "dft", "known_error": "In our tests of r²SCAN on nine mostly stiff crystals without moments, the gap's dE/d ln V was on average 1.0 eV from the measured one and its dE/dP 7 meV per GPa, though a soft crystal's error per GPa can be many times that."}, "caution": "Some of these results are doubtful; see the notes after them.", "values": {"gap_slope_with_pressure_meV_per_GPa": 7.2, "gap_slope_with_log_volume_eV": -0.75, "least_direct_gap_slope_with_log_volume_eV": -1.32, "hydrostatic_bulk_modulus_GPa": 105}, "structure": {"cell": {"a": 6.094, "b": 9.835, "c": 3.312}, "sites": [["Sr", "4g", 0.0792, 0.3188, 0], ["Pd", "2b", 0, 0, 0.5], ["O", "4g", 0.1968, 0.0504, 0], ["O", "4h", 0.1292, 0.8112, 0.5]], "relaxed_in": "r²SCAN", "starting_structure": "a calculated one from the Open Quantum Materials Database"}, "ground_state": {"method": "r²SCAN", "program": "dft", "energy_above_hull_meV_per_atom": 80, "band_gap_eV": 0.85, "magnetic_order": "none"}, "notes_on_the_results": {"notes": ["With 2% less and more volume (steps of 0.02 in ln V), and the shape and atoms relaxed, the pressure changes by +2.23 and −1.95 GPa, which is a bulk modulus of 105 GPa. Each 1% of volume changes a by 0.41%, b by 0.29% and c by 0.30%.", "The r²SCAN gap changes by +16 meV when squeezed and by −14 meV when stretched, so dE/d ln V is −0.75 eV and dE/dP is 7.2 meV per GPa.", "The least direct gap changes by +28 meV when squeezed and by −25 meV when stretched, so its dE/d ln V is −1.32 eV and its dE/dP is 12.6 meV per GPa.", "A slope of under 1 eV in the volume is within the method's error, so even its sign is unsure.", "The remaining notes are on the crystal's structure and ground state.", "In our tests on compounds of Rh, Ir, Pd, Pt or Au with oxygen or a halogen, so narrow a gap in r²SCAN was typically 45 to 65% narrower than HSE06's, which may itself be too wide."]}, "run_times": {"this_property": ["r²SCAN relaxation in a fixed cell, 8 runs (14 atoms, 192 k-points): from 11 s (2 steps) to 17 s (4 steps) on 16 vCPUs (AMD EPYC), summing to 1.8 min.", "r²SCAN single point with band energies, 3 runs (14 atoms, 112 k-points, bands at 88 k-points): 9 to 11 s each on 16 vCPUs (AMD EPYC), summing to 29 s.", "Together these used 36 vCPU-minutes."]}}